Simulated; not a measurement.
{"formula": "Ca2GeSe4", "space_group": "Pnma", "property": "relaxed structure and formation energy", "method": {"name": "r²SCAN+rVV10", "program": "dft"}, "notes": ["A learned potential took the relaxation's first steps, and DFT finished it. No distortion of lower symmetry was looked for, except any that an order of spins or orbitals brings, so the crystal may be unstable against one.", "The hull is built from a list of measured and predicted phases of these elements, in the same method. Most of those were relaxed by a learned potential and then loosely by DFT, which in a few left the potential's cell as it was.", "A label such as Ca1 counts that element's sites, in the structure's order.", "The formation energy is relative to fcc Ca, diamond Ge and trigonal Se.", "The gap in r²SCAN+rVV10 is typically 20 to 30% too narrow, by our tests."], "structure": {"cell": {"a": 14.154, "b": 8.543, "c": 6.61}, "sites": [["Ca", "4a", 0, 0, 0], ["Ca", "4c", 0.2272, 0.25, 0.4786], ["Ge", "4c", 0.4077, 0.25, 0.9027], ["Se", "4c", 0.0622, 0.25, 0.7356], ["Se", "4c", 0.408, 0.25, 0.2557], ["Se", "8d", 0.1713, 0.5343, 0.2533]], "relaxed_in": "r²SCAN+rVV10", "before_relaxation": {"source": "a guess, made by putting other elements into another crystal's structure, and relaxing or resizing it with learned potentials", "space_group": "Pnma", "cell": {"a": 14.317, "b": 8.618, "c": 6.603}, "sites": [["Ca", "4a", 0, 0, 0], ["Ca", "4c", 0.2269, 0.25, 0.4855], ["Ge", "4c", 0.4071, 0.25, 0.9066], ["Se", "4c", 0.06, 0.25, 0.7334], ["Se", "4c", 0.4071, 0.25, 0.2599], ["Se", "8d", 0.1703, 0.5349, 0.2576]]}}, "values": {"formation_energy_eV_per_atom": -1.445, "energy_above_hull_meV_per_atom": 20, "cohesive_energy_eV_per_atom": 4.2, "band_gap_eV": 2.17, "gap_is_direct": false, "least_direct_gap_eV": 2.23, "density_g_per_cm3": 3.89, "volume_Å3_per_atom": 28.55, "magnetic_order": "none", "dimensions_of_bonding": 3, "is_polar": false, "nearest_neighbours_Å": {"Ge–Se": 2.33, "Ca–Se": 2.89}, "neighbours": {"Ca1": "6 Se (2 at 2.90, 2 at 2.96 and 2 at 2.98 Å) [CaSe₆ octahedron, angles 80 to 100°]", "Ca2": "6 Se (1 at 2.89, 1 at 2.95 and 4 at 2.96 Å) [CaSe₆ octahedron, angles 77 to 110°]", "Ge": "4 Se (1 at 2.33 and 3 at 2.37 Å) [GeSe₄ tetrahedron, angles 102 to 115°]", "Se1": "1 Ge at 2.37 Å and 3 Ca (1 at 2.89 and 2 at 2.90 Å)", "Se2": "1 Ge at 2.33 Å and 3 Ca (1 at 2.95 and 2 at 2.98 Å)", "Se3": "1 Ge at 2.37 Å and 3 Ca at 2.96 Å"}, "shortest_distances_of_other_pairs_Å": {"Ca–Ge": 3.65}, "lowest_mixture_of_other_formulas": [{"formula": "CaSe", "space_group": "Fm-3m", "share_of_atoms": 0.571, "formation_energy_eV_per_atom": -2.337, "structure_is_from": "the Materials Project"}, {"formula": "GeSe2", "space_group": "I-42d", "share_of_atoms": 0.429, "formation_energy_eV_per_atom": -0.301, "structure_is_from": "the Materials Project"}], "energy_above_that_mixture_meV_per_atom": 20}, "notes_on_the_results": {"notes": ["Through its 6 Se, Ca1 shares edges with 4 Ca and 2 Ge, and corners with 4 Ca (Ca–Se–Ca 115 to 127°) and 2 Ge. Through its 6 Se, Ca2 shares edges with 2 Ca and 1 Ge, and corners with 8 Ca (Ca–Se–Ca 115 to 134°) and 4 Ge. Through its 4 Se, Ge shares edges with 3 Ca, and corners with 6 Ca.", "Learned potentials relaxed some other structures of this formula and put them higher, and DFT didn't calculate them, so one may still be lower. The nearest are in space groups Ama2 and P2_1/m, and are estimated to lie about 20 and 60 meV per atom higher.", "The relaxed crystal is itself among the listed phases, one built by analogy with a form of Ca₂SiSe₄.", "No moments survive from a start with parallel spins.", "The band gap is indirect, from Γ to a point near k = (0, 0, 0.38). The least direct gap lies at a point near k = (0, 0, 0.4). Here k is in the reciprocal axes of the conventional cell."], "on_the_method": {"known_error": "On compounds with a large volume per atom in our tests, it missed measured formation enthalpies by 0.06 eV per atom and volumes by 1.7% on average. Its competing phases and elements may have used any of our builds. Put on one zero, their energies agreed within 0.13 meV per atom in nine of ten, but about one magnetic run in fifty ended in another state."}}, "run_times": {"relaxation_and_ground_state": ["The learned potential PET-MAD, first guess at the structure, which DFT may not use (28 atoms): 12 s on 4 vCPUs (AMD EPYC).", "r²SCAN+rVV10 single point, 2 runs (28 atoms): 15 s (12 k-points, spin-polarised) and 15 s (48 k-points) on 16 vCPUs (AMD EPYC).", "r²SCAN+rVV10 relaxation (28 atoms, 12 k-points, 5 steps): 11 s on 16 vCPUs (AMD EPYC).", "r²SCAN+rVV10 single point with band energies, 2 runs (28 atoms, 12 k-points): 34 s (bands at 43 k-points) and 61 s (bands at 81 k-points) on 16 vCPUs (AMD EPYC).", "Together these used 37 vCPU-minutes."]}}